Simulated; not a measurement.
{"formula": "AgSb3S5", "space_group": "C2/m", "property": "electric field gradients and quadrupole couplings", "method": {"name": "r²SCAN", "program": "dft", "known_error": "In our tests on 74 crystals, 83 quadrupole couplings of various elements lay typically 10% from the measured ones, and within 25% four times in five, though small ones can be far off."}, "notes": ["The gradients are for atoms at rest. Vzz is the tensor's principal value of largest size. A coupling is the size of eQVzz/h, for the isotope's tabulated quadrupole moment Q (Stone, IAEA, INDC(NDS)-0833, 2021). A site's number counts its element's sites in the structure's order.", "Spin–orbit coupling is left out, which can move the gradients at and beside Sb. In our tests it moved some heavy elements' by next to nothing, and Bi's in Bi₂Se₃ by over half.", "The remaining notes are on the crystal's structure and ground state.", "r²SCAN puts Cu's and Ag's filled d levels too high, so such a compound's gap is typically 0.6 to 1.1 eV too narrow, and can close."], "caution": "Some of these results are doubtful; see the notes after them.", "structure": {"cell": {"a": 13.368, "b": 3.936, "c": 16.307, "beta": 96.68}, "sites": [["Ag", "2a", 0, 0, 0], ["Ag", "2d", 0, 0.5, 0.5], ["Sb", "4i", 0.0201, 0, 0.2871], ["Sb", "4i", 0.2449, 0, 0.613], ["Sb", "4i", 0.285, 0, 0.1057], ["S", "4i", 0.0748, 0, 0.863], ["S", "4i", 0.145, 0, 0.4413], ["S", "4i", 0.3452, 0, 0.9671], ["S", "4i", 0.3515, 0, 0.7538], ["S", "4i", 0.4051, 0, 0.3528]], "relaxed_in": "r²SCAN", "starting_structure": "a guess, made by putting other elements into another crystal's structure, and relaxing or resizing it with learned potentials"}, "values": {"sites": {"Ag1": {"Vzz_1e21_V_per_m2": -7.71, "asymmetry": 0.08}, "Ag2": {"Vzz_1e21_V_per_m2": -11.8, "asymmetry": 0.02}, "Sb1": {"Vzz_1e21_V_per_m2": -1.17, "asymmetry": 0.85, "Vzz_axis": "at 18° to its shortest bond (to S)", "isotope": "121Sb", "quadrupole_coupling_size_MHz": 15.4, "highest_NQR_line_MHz": 4.18}, "Sb2": {"Vzz_1e21_V_per_m2": -7.51, "asymmetry": 0.07, "Vzz_axis": "at 31° to its shortest bond (to S)", "isotope": "121Sb", "quadrupole_coupling_size_MHz": 98.6, "highest_NQR_line_MHz": 29.5}, "Sb3": {"Vzz_1e21_V_per_m2": -21.6, "asymmetry": 0.06, "Vzz_axis": "towards a neighbouring S", "isotope": "121Sb", "quadrupole_coupling_size_MHz": 284, "highest_NQR_line_MHz": 85.1}, "S1": {"Vzz_1e21_V_per_m2": 5.55, "asymmetry": 0.53, "isotope": "33S", "quadrupole_coupling_size_MHz": 9.31, "highest_NQR_line_MHz": 4.86}, "S2": {"Vzz_1e21_V_per_m2": -4.24, "asymmetry": 0.63, "isotope": "33S", "quadrupole_coupling_size_MHz": 7.12, "highest_NQR_line_MHz": 3.79}, "S3": {"Vzz_1e21_V_per_m2": 7.79, "asymmetry": 0.04, "isotope": "33S", "quadrupole_coupling_size_MHz": 13.1, "highest_NQR_line_MHz": 6.53}, "S4": {"Vzz_1e21_V_per_m2": 3.63, "asymmetry": 0.28, "isotope": "33S", "quadrupole_coupling_size_MHz": 6.09, "highest_NQR_line_MHz": 3.08}, "S5": {"Vzz_1e21_V_per_m2": -5.62, "asymmetry": 0.42, "isotope": "33S", "quadrupole_coupling_size_MHz": 9.44, "highest_NQR_line_MHz": 4.85}}}, "ground_state": {"method": "r²SCAN", "program": "dft", "energy_above_hull_meV_per_atom": 35, "magnetic_order": "none"}, "notes_on_the_results": {"notes": ["By Löwdin's projections, Sb1's p orbital along the axis of Vzz holds 0.76 electrons, and the two across it 0.76 each on average; Sb2's p orbital along the axis of Vzz holds 0.81 electrons, and the two across it 0.76 each on average; Sb3's p orbital along the axis of Vzz holds 0.87 electrons, and the two across it 0.74 each on average. These counts move charge from anions to cations, so they compare only between sites with like neighbours, and to about 0.03 electron. In our tests an imbalance of under 0.2 electron followed the gradient poorly.", "Where the asymmetry is near 1, Vzz's sign and axis say little."]}, "run_times": {"this_property": ["r²SCAN single point with electric field gradients (18 atoms, 120 k-points): 12 s on 16 vCPUs (AMD EPYC).", "r²SCAN single point (18 atoms, 120 k-points): 23 s on 16 vCPUs (AMD EPYC).", "Together these used 9.3 vCPU-minutes."]}}